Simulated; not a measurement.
{"formula": "Cu3Si", "space_group": "Pm-3m", "property": "surface energy and work function", "of": {"face": "(1 1 0)", "termination": "half a plane of CuSi, with 2 Cu at 1.27 Å beneath it as cut"}, "method": {"name": "r²SCAN on a slab", "program": "dft", "known_error": "In our r²SCAN tests, work functions were 0.2 eV too low on average and up to 0.7 (37 faces of 16 crystals), and five elements' mean surface energies within 21% of measurement; compounds' are untested."}, "notes": ["The surface stress is rough: in our test on one face of a metal, it went from 0.8 to 1.9 N/m with the mesh and the thickness.", "The cut leaves half of one plane on each side, and a face that ends in a whole plane can have very different values.", "The cut breaks 32.8 Cu–Cu (2.54 Å) and 32.8 Cu–Si (2.54 Å) bonds per nm², for the two new faces together.", "The slab is bare and stoichiometric. A learned potential (PET-OMat) chose its cut and starting positions, from which r²SCAN relaxed it. A reconstruction may have been missed, and no other thickness was tried."], "caution": "The crystal's structure or ground state is in some doubt; see the notes after the results.", "values": {"surface_energy_J_per_m2": 1.43, "work_function_eV": 4.79, "tensile_surface_stress_averaged_over_directions_N_per_m": 2.5, "outer_atoms_move_out_from_slab_middle_A": {"Cu": -0.11, "Si": -0.2}}, "structure": {"cell": {"a": 3.596}, "sites": [["Cu", "3c", 0, 0.5, 0.5], ["Si", "1a", 0, 0, 0]], "relaxed_in": "r²SCAN", "starting_structure": "a calculated one from the Alexandria database", "slab": {"atoms": 48, "thickness_A": 15.3, "surface_cell": {"a": 5.09, "b": 7.19, "gamma": 90.0}}}, "ground_state": {"method": "r²SCAN", "program": "dft", "energy_above_hull_meV_per_atom": 36, "magnetic_order": "none"}, "notes_on_the_results": {"notes": ["Another cut of this face gives 1.51 J/m².", "The remaining notes are on the crystal's structure and ground state.", "Another structure of this formula, one built by analogy in space group Pmmn, lies 24 meV per atom below the crystal."]}, "run_times": {"this_property": ["The learned potential PET-OMat, first guess at the structure, which DFT may not use (4 atoms): 7 s on 4 vCPUs (AMD EPYC).", "The learned potential PET-OMat, screening and relaxations of candidate slabs, 3 runs (at most 112 atoms): from 26 s (1 face) to 93 s (8 faces) on 16 vCPUs (AMD EPYC), summing to 2.8 min.", "r²SCAN relaxation in a fixed cell, 4 runs (cell with vacuum): from 14 s (28 atoms, 64 k-points, 4 steps) to 3.8 min (48 atoms, 48 k-points, 5 steps) on 16 vCPUs, summing to 5.8 min.", "r²SCAN single point, 3 runs (cell with vacuum): from 39 s (28 atoms, 121 k-points) to 64 s (48 atoms, 88 k-points) on 16 vCPUs, summing to 2.7 min.", "r²SCAN single point, 4 runs: from 22 s (4 atoms, 4,864 k-points) to 84 s (8 atoms, 2,288 k-points) on 4 vCPUs (Intel Xeon), summing to 3.7 min.", "Together these used 3.3 vCPU-hours.", "These runs were for 4 cuts of its faces together."]}}